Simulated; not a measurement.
{"formula": "Fe3Ir4Al8", "space_group": "Pm-3m", "property": "Bader charges", "method": {"name": "r²SCAN, with Bader's analysis of the density", "program": "our DFT code", "known_error": "In our tests on over 100 crystals, our DFT code's and VASP's mean charges of an element differed by 0.01 e in the median, and by about 0.3 e at most, in perchlorates, where our DFT code's match a calculation with all the electrons."}, "notes": ["A Bader charge is not an oxidation state: in a salt it's usually smaller, and in an alloy it also counts how the atoms share the space.", "Our own script averages the atoms' charges, and gives any maximum of the density on a bond between two like atoms of a non-metal or metalloid to those atoms.", "Electrons between the atoms, as in an electride, count as an atom's unless the density has a maximum there.", "The values leave out spin–orbit coupling.", "The remaining notes are on the crystal's structure and ground state.", "r²SCAN puts the magnetic metals Cr, Fe and Co too low in energy beside many of their compounds, so one that has been made can seem unstable, most of all where that element is among its competing phases.", "r²SCAN can give a metal moments that are too large, or that the real one lacks, and can choose the wrong order."], "values": {"mean_charges_e": {"Fe": -0.76, "Ir": -3.68, "Al": 2.13}, "mean_basin_volumes_Å3": {"Fe": 14.2, "Ir": 29.6, "Al": 5.0}}, "structure": {"cell": {"a": 5.86}, "sites": [["Fe", "3c", 0, 0.5, 0.5], ["Ir", "1b", 0.5, 0.5, 0.5], ["Ir", "3d", 0.5, 0, 0], ["Al", "8g", 0.252, 0.252, 0.252]], "relaxed_in": "r²SCAN", "starting_structure": "a guess, made by putting other elements into another crystal's structure, and relaxing or resizing it with learned potentials"}, "ground_state": {"method": "r²SCAN", "program": "our DFT code", "energy_above_hull_meV_per_atom": 18, "magnetic_order": "antiferromagnetic"}, "run_times": {"this_property": ["Our DFT code, r²SCAN single point with Bader charges (30 atoms, 6×6×6 k-mesh, spin-polarised): 60 s on 16 vCPUs (AMD EPYC)."]}}